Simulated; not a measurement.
{"formula": "Ba2Cu(OH)6", "space_group": "P2_1/c", "property": "band gap", "method": {"name": "HSE06, without phonons or spin–orbit coupling", "program": "dft", "known_error": "In our tests on nine magnetic oxides of copper, HSE06's gap was always wider than the measured one, by 1.4 eV on average."}, "notes": ["HSE06's band edges were sought on its k-mesh, at points where the ground state's bands lie at or near their edges, and where its own levels pointed to a narrower gap. So a place that symmetry doesn't fix is usually taken from those bands, and is only rough.", "Excitations within a partly filled d shell can absorb light far below this gap.", "Coordinates of k are in the reciprocal axes of the conventional cell.", "The remaining notes are on the crystal's structure and ground state.", "r²SCAN can choose the wrong magnetic order, or give one to a crystal that really has none."], "caution": "The crystal's structure or ground state is in some doubt; see the notes after the results.", "structure": {"cell": {"a": 6.011, "b": 6.504, "c": 10.038, "beta": 124.08}, "sites": [["Ba", "4e", 0.2858, 0.0693, 0.7485], ["Cu", "2a", 0, 0, 0], ["O", "4e", 0.1389, 0.0266, 0.2279], ["O", "4e", 0.1905, 0.7383, 0.0388], ["O", "4e", 0.451, 0.2492, 0.0602], ["H", "4e", 0.2703, 0.5811, 0.7921], ["H", "4e", 0.2789, 0.7372, 0.9814], ["H", "4e", 0.3455, 0.1488, 0.4782]], "relaxed_in": "r²SCAN", "starting_structure": "a measured one from the Crystallography Open Database"}, "values": {"band_gap_eV": 4.31, "gap_type": "indirect", "valence_top_at": "Γ", "conduction_bottom_at": "zone-boundary point k = (0, 0.5, 0)", "least_direct_gap_eV": 4.38, "least_direct_gap_at": "near k = (0.23, 0.27, −0.12)", "sizes_of_the_largest_moments_within_atomic_spheres_μB": {"Cu": 0.74}}, "ground_state": {"method": "r²SCAN", "program": "dft", "energy_above_hull_meV_per_atom": 0, "band_gap_eV": 1.94, "magnetic_order": "antiferromagnetic", "kind_of_order_is_decided_in_this_method": false}, "notes_on_the_results": {"notes": ["The remaining notes are on the crystal's structure and ground state.", "The magnetic order is undecided, since the lowest states are too close to rank with confidence.", "The gap depends on the order: in r²SCAN and on the same k-points, another state, with a net moment of 1.0 μB per formula unit, has a gap that is 0.12 eV narrower."]}, "run_times": {"this_property": ["HSE06 single point with band energies (30 atoms, 24 k-points, bands at 6 k-points, spin-polarised): 69 s on 16 vCPUs (AMD EPYC)."]}}